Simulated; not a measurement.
{"formula": "PaOI2", "space_group": "R3m", "property": "lattice thermal conductivity", "of": {"temperature_K": 300}, "method": {"name": "the phonons' Boltzmann equation with three-phonon, four-phonon and isotope scattering but none by electrons or spins, and wave-like tunnelling between branches, on forces from r²SCAN+rVV10", "program": "The DFT code, phono3py 4.13 and FourPhonon 1.3, with our own scripts for the force constants", "known_error": "In our test of r²SCAN+rVV10 near 300 K on 14 crystals of layers or chains, and none of molecules, it was typically a factor of 1.4 from the measured value, and mostly too high. None of those was a metal or a magnet, or held hydrogen."}, "notes": ["The crystal is taken as perfectly ordered, and any mixing of its elements on one kind of site, as in a solid solution, would usually lower the conductivity, and greatly if their masses differ widely.", "The conductivity is a mean over directions, for the perfect lattice as it is at 0 K, whether or not that survives to this temperature.", "The force constants were fitted to the forces in 150 randomly displaced supercells, with Born charges found by perturbation theory with PBEsol+U, on the crystal as relaxed in that, with a U of 4 eV on Pa.", "Across weak bonds the value is the least sure: in three layered crystals, other random supercells moved it by 11 to 24%, and the ratio of the best direction to the worst by up to 37%.", "The forces are those of the ferromagnetic state that was calculated, at 0 K. Heat that the spins carry is left out, and so is their scattering of phonons. That scattering would lower the lattice's part, above all where the spins are disordered. In our test at 300 K, MnF₂, MnO and MnTe, and NiO and Fe₂O₃ with a U, came out at 0.7 to 1.4 times their measured conductivities, but Cr₂O₃ at 3.4 times.", "The strongest bonds set the cubic forces' share, which says little of a loosely held atom.", "The carriers' medians are weighted by the heat that each mode carries, and that of the free path needn't be the product of the other two. These medians follow whichever modes still carry the heat, so more scattering can raise them.", "The carriers' speed along a direction is only its part that way, and the figures that name no direction are of the mean.", "Branches are counted from the lowest at each wavevector.", "The phonons' mesh has 3,969 wavevectors, and a listed mode's share of the heat is that of all its equivalent wavevectors together. The modes nearest Γ also stand for the longer waves that the mesh misses, so their shares, and those of the lowest frequencies, depend on the mesh.", "The grains' walls are taken to scatter every phonon. The values by axis within one grain include tunnelling.", "As calculated, the crystal has no gap, or one of under 0.1 eV. Heat that electrons carry, which is most of a good metal's, is left out, and so is their scattering of phonons.", "An element's sites are numbered in the order in which the structure lists them.", "The heat capacity and the diffusivity too are the vibrations' alone.", "Pa is taken as one isotope, and the defects that radioactive decay leaves in a real crystal, which lower its conductivity, are left out.", "Wavevectors q are in the reciprocal axes of the conventional cell.", "The vibrations are calculated without spin–orbit coupling, which can shift them with such heavy atoms.", "The remaining notes are on the crystal's structure and ground state.", "Few compounds of Pa have been made, so a missing competing phase is likelier than usual.", "A partly filled 5f shell has several states in r²SCAN, and a calculation can end in one that is up to 0.1 eV per atom above the lowest, with another gap and another ranking of the magnetic orders.", "r²SCAN puts the filled 5f levels of protactinium too high and the empty ones too low, so the real gap may be much wider than r²SCAN's, as it was by 1.5 to 2 eV in our tests of three dioxides.", "r²SCAN+rVV10 can choose the wrong magnetic order, or give one to a crystal that really has none."], "caution": "Some of these results are doubtful; see the notes after them.", "structure": {"cell": {"a": 3.899, "c": 24.705}, "sites": [["Pa", "3a", 0, 0, 0], ["O", "3a", 0, 0, 0.3333], ["I", "3a", 0, 0, 0.5705], ["I", "3a", 0, 0, 0.7628]], "relaxed_in": "r²SCAN+rVV10", "starting_structure": "a calculated one from the Alexandria database"}, "values": {"conductivity_W_per_m_K": 6.7, "conductivity_by_axis_W_per_m_K": {"a": 9.5, "b": 9.5, "c": 1.1}, "isotopically_pure_conductivity_W_per_m_K": 6.7, "conductivity_in_100_nm_grains_W_per_m_K": 4.6, "conductivity_by_axis_within_one_100_nm_grain_W_per_m_K": {"a": 6.6, "b": 6.6, "c": 0.57}, "frequency_below_which_heat_is_carried_in_100_nm_grains_cm-1": {"50%": 66, "90%": 128}, "percent_of_heat_by_the_lowest_three_branches_in_100_nm_grains": 66, "lattice_thermal_diffusivity_mm2_per_s": 4.7, "isochoric_heat_capacity_MJ_per_m3_K": 1.43, "heat_carriers": {"median_free_path_nm": 27, "median_speed_km_per_s": 1.9, "median_lifetime_ps": 14, "percent_of_heat_capacity_that_carries_half_the_heat": 4.3}, "heat_carriers_along_the_best_direction": {"median_speed_km_per_s": 1.6, "median_lifetime_ps": 13, "percent_of_heat_capacity_that_carries_half_the_heat": 2.9}, "heat_carriers_along_the_worst_direction": {"median_speed_km_per_s": 1.3, "median_lifetime_ps": 56, "percent_of_heat_capacity_that_carries_half_the_heat": 0.11}, "frequency_below_which_heat_is_carried_cm-1": {"50%": 54, "90%": 114}, "percent_of_heat_by_frequency_cm-1": {"0 to 20": 9, "20 to 40": 27, "40 to 60": 20, "60 to 80": 16, "80 to 100": 13, "100 to 120": 6, "120 to 140": 3, "140 to 160": 2, "over 160": 3}, "percent_of_heat_by_branch": {"1": 22, "2": 24, "3": 28, "4": 4, "5": 5, "6": 4, "7 to 12": 13}, "modes_that_carry_the_most_heat": [{"branch": 3, "at": "q = (1/21, 0, 0)", "equivalent_wavevectors": 6, "frequency_cm-1": 21, "speed_km_per_s": 4.5, "lifetime_ps": 81, "percent_of_heat": 2.8}, {"branch": 3, "at": "q = (0, 1/21, 1/3)", "equivalent_wavevectors": 6, "frequency_cm-1": 22, "speed_km_per_s": 4.3, "lifetime_ps": 83, "percent_of_heat": 2.3}, {"branch": 3, "at": "q = (1/21, 0, 1/3)", "equivalent_wavevectors": 6, "frequency_cm-1": 22, "speed_km_per_s": 4.3, "lifetime_ps": 74, "percent_of_heat": 2.1}, {"branch": 3, "at": "q = (1/21, 1/21, 1/3)", "equivalent_wavevectors": 12, "frequency_cm-1": 37, "speed_km_per_s": 4.1, "lifetime_ps": 30, "percent_of_heat": 1.2}, {"branch": 3, "at": "q = (0, 1/21, 2/3)", "equivalent_wavevectors": 6, "frequency_cm-1": 23, "speed_km_per_s": 3.7, "lifetime_ps": 72, "percent_of_heat": 1.2}, {"branch": 2, "at": "q = (1/21, 0, 0)", "equivalent_wavevectors": 6, "frequency_cm-1": 11, "speed_km_per_s": 2.3, "lifetime_ps": 120, "percent_of_heat": 1.1}, {"branch": 3, "at": "q = (1/21, 0, 2/3)", "equivalent_wavevectors": 6, "frequency_cm-1": 24, "speed_km_per_s": 3.8, "lifetime_ps": 57, "percent_of_heat": 1.0}, {"branch": 3, "at": "q = (1/21, 1/21, 2/3)", "equivalent_wavevectors": 12, "frequency_cm-1": 37, "speed_km_per_s": 4.0, "lifetime_ps": 27, "percent_of_heat": 0.9}], "heat_capacity_weighted_anharmonic_linewidth_percent_of_frequency": 0.8, "cubic_forces_at_classical_thermal_displacements_percent_of_harmonic": 16, "four_phonon_percent_of_heat_carrying_phonons_scattering": 10, "tunnelling_percent_of_conductivity": 0}, "ground_state": {"method": "r²SCAN+rVV10", "program": "dft", "energy_above_hull_meV_per_atom": 0, "magnetic_order": "ferromagnetic", "kind_of_order_is_decided_in_this_method": false}, "notes_on_the_results": {"notes": ["The conductivity would be 20% higher without four-phonon scattering, and 10% lower in the relaxation-time approximation.", "Our own correction for the longest sound waves, which phono3py's mesh samples poorly, gives 5% of the conductivity.", "By the fitted force constants, the lowest optical mode at Γ is 71 cm⁻¹, moving the atoms mostly perpendicular to c, with 100% of its kinetic energy on I (53% on I1 and 47% on I2); and the lowest mode of the waves that double the cell, at q = (0, 0, 3/2), is 14 cm⁻¹, moving the atoms mostly perpendicular to c, with 49% of its kinetic energy on Pa and 48% on I (24% on I1 and 24% on I2). Under 40 cm⁻¹ the fit can be off by tens of cm⁻¹, and can hide a weak instability. A mode can be low because its atoms are heavy, so these shares needn't show which atom is held most loosely.", "The fitted force constants give no imaginary phonon.", "Its harmonic spectrum, by frozen waves, isn't settled, since in the runs for the forces the crystal didn't keep the energy or the gap with which it relaxed. So its stability isn't known, and the same may have spoilt the numbers here.", "The remaining notes are on the crystal's structure and ground state.", "The ground state's moments on protactinium are the spins alone, without the orbital moments that spin–orbit coupling brings. The real moments on protactinium, and their order, may be quite different, or they may vanish.", "The magnetic order is undecided, since the lowest states are too close to rank with confidence."]}, "run_times": {"this_property": ["Drawing of randomly displaced supercells: 2 s on 4 vCPUs (AMD EPYC).", "r²SCAN+rVV10 single point, 10 runs (spin-polarised): from 4 s (20 atoms, 36 k-points) to 5 s (32 atoms, 42 k-points) on one H100 GPU, summing to 43 s.", "r²SCAN+rVV10 single point, 65 runs (spin-polarised): from 19 s (28 atoms, 3×3×3 k-mesh) to 3.9 min (32 atoms, 4×4×4 k-mesh) on 16 vCPUs, summing to 79 min.", "r²SCAN+rVV10 single point, 79 runs (spin-polarised): from 31 s (16 atoms, 48 k-points) to 6.9 min (32 atoms, 24 k-points) on 4 vCPUs, summing to 2.9 h.", "PBEsol+U single point, 5 runs (4 atoms, spin-polarised): from 5 s (49 k-points, light settings) to 22 s (100 k-points) on 4 vCPUs, summing to 64 s.", "PBEsol+U search for the lowest filling of the orbitals, 2 runs (4 atoms, spin-polarised, light settings): 2 s (25 k-points) and 14 s (32 k-points) on 4 vCPUs (AMD EPYC 9R45).", "PBEsol+U relaxation, 2 runs (4 atoms, spin-polarised): 27 s (392 k-points, 2 steps) and 57 s (100 k-points, 9 steps) on 4 vCPUs (Intel Xeon 6975P-C).", "PBEsol+U single point with band energies, 2 runs (4 atoms, 392 k-points, spin-polarised): 20 s (bands at 7 k-points) and 35 s (bands at 60 k-points) on 4 vCPUs (Intel Xeon).", "PBEsol+U DFPT permittivity and Born charges with their ground state (4 atoms, 242 k-points, 1,936-point k-mesh for the field's response in a reduced basis, 3,872-point k-mesh for the sum of the electric susceptibility, spin-polarised): 5.5 min on one H100 GPU.", "phono3py and FourPhonon, phonon Boltzmann transport with three-phonon scattering and randomly sampled four-phonon processes, after a fit of force constants to given forces (4 atoms, 3,969 three-phonon q-points): 5.8 min on 16 vCPUs (Intel Xeon).", "Together these used 35 vCPU-hours and 6.2 min of an H100."]}}